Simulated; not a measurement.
{"formula": "RhTe6I3", "space_group": "R-3c", "property": "lattice thermal conductivity", "of": {"temperature_K": 300}, "method": {"name": "the phonons' Boltzmann equation with three-phonon, four-phonon and isotope scattering, and wave-like tunnelling between branches, on forces from r²SCAN+rVV10", "program": "The DFT code, phono3py 4.13 and FourPhonon 1.3, with our own scripts for the force constants", "known_error": "In our test of r²SCAN+rVV10 near 300 K on 14 crystals of layers or chains, and none of molecules, it was typically a factor of 1.4 from the measured value, and mostly too high."}, "notes": ["The crystal is taken as perfectly ordered, and any mixing of its elements on one kind of site, as in a solid solution, would usually lower the conductivity, and greatly if their masses differ widely.", "The conductivity is a mean over directions, for the perfect lattice as it is at 0 K, whether or not that survives to this temperature.", "The force constants were fitted to the forces in 70 randomly displaced supercells, with Born charges found by perturbation theory with r²SCAN.", "Across weak bonds the value is the least sure: in three layered crystals, other random supercells moved it by 11 to 24%, and the ratio of the best direction to the worst by up to 37%.", "The strongest bonds set the cubic forces' share, which says little of a loosely held atom.", "The carriers' medians are weighted by the heat that each mode carries, and that of the free path needn't be the product of the other two. These medians follow whichever modes still carry the heat, so more scattering can raise them.", "The carriers' speed along a direction is only its part that way, and the figures that name no direction are of the mean.", "Branches are counted from the lowest at each wavevector.", "The phonons' mesh has 525 wavevectors, and a listed mode's share of the heat is that of all its equivalent wavevectors together. The modes nearest Γ also stand for the longer waves that the mesh misses, so their shares, and those of the lowest frequencies, depend on the mesh. The four-phonon rates are sampled at random, so the lifetime and share of a mode that is scattered mostly that way can be far off.", "Tunnelling between branches is in the conductivity, and is left out of the shares of the heat and of the medians.", "Wavevectors q are in the reciprocal axes of the conventional cell. After ≡ comes the shortest equivalent one.", "The values leave out spin–orbit coupling.", "The remaining notes are on the crystal's structure and ground state.", "Without spin–orbit coupling, a narrow gap in r²SCAN+rVV10 of a compound of Sb, Te, Hg or Tl can be too wide as well as too narrow.", "With spin–orbit coupling a gap in r²SCAN+rVV10 is usually too narrow, so it needn't be nearer the real one than the gap without."], "caution": "The crystal's structure or ground state is in some doubt; see the notes after the results.", "structure": {"cell": {"a": 15.436, "c": 9.989}, "sites": [["Rh", "6a", 0, 0, 0.25], ["Te", "36f", 0.0679, 0.1635, 0.095], ["I", "18e", 0.7319, 0, 0.25]], "relaxed_in": "r²SCAN+rVV10", "starting_structure": "a calculated one from the Materials Project"}, "values": {"conductivity_W_per_m_K": 0.92, "conductivity_by_axis_W_per_m_K": {"a": 0.48, "b": 0.48, "c": 1.8}, "isotopically_pure_conductivity_W_per_m_K": 0.92, "conductivity_in_100_nm_grains_W_per_m_K": 0.75, "conductivity_by_axis_within_one_100_nm_grain_W_per_m_K": {"a": 0.38, "b": 0.38, "c": 1.5}, "frequency_below_which_heat_is_carried_in_100_nm_grains_cm-1": {"50%": 38, "90%": 128}, "percent_of_heat_by_the_lowest_three_branches_in_100_nm_grains": 39, "lattice_thermal_diffusivity_mm2_per_s": 0.78, "isochoric_heat_capacity_MJ_per_m3_K": 1.17, "heat_carriers": {"median_free_path_nm": 12, "median_speed_km_per_s": 1.3, "median_lifetime_ps": 12, "percent_of_heat_capacity_that_carries_half_the_heat": 2.2}, "heat_carriers_along_the_best_direction": {"median_speed_km_per_s": 1.0, "median_lifetime_ps": 7.5, "percent_of_heat_capacity_that_carries_half_the_heat": 2.4}, "heat_carriers_along_the_worst_direction": {"median_speed_km_per_s": 0.86, "median_lifetime_ps": 21, "percent_of_heat_capacity_that_carries_half_the_heat": 0.44}, "frequency_below_which_heat_is_carried_cm-1": {"50%": 26, "90%": 104}, "percent_of_heat_by_frequency_cm-1": {"0 to 20": 42, "20 to 40": 17, "40 to 60": 18, "60 to 80": 8, "80 to 100": 5, "100 to 120": 2, "120 to 140": 3, "140 to 160": 4, "over 160": 1}, "percent_of_heat_by_branch": {"1": 22, "2": 14, "3": 13, "4": 1, "5": 1, "6": 1, "7 to 60": 48}, "modes_that_carry_the_most_heat": [{"branch": 3, "at": "q = (0, 1/5, 1/7)", "equivalent_wavevectors": 6, "frequency_cm-1": 17, "speed_km_per_s": 2.6, "lifetime_ps": 38, "percent_of_heat": 3.3}, {"branch": 3, "at": "q = (1/5, 0, 0)", "equivalent_wavevectors": 6, "frequency_cm-1": 11, "speed_km_per_s": 2.3, "lifetime_ps": 38, "percent_of_heat": 2.9}, {"branch": 2, "at": "q = (1/5, 0, 0)", "equivalent_wavevectors": 6, "frequency_cm-1": 6, "speed_km_per_s": 1.5, "lifetime_ps": 67, "percent_of_heat": 2.3}, {"branch": 3, "at": "q = (0, 0, 1/7)", "equivalent_wavevectors": 2, "frequency_cm-1": 15, "speed_km_per_s": 3.0, "lifetime_ps": 48, "percent_of_heat": 2.3}, {"branch": 1, "at": "q = (1/5, 0, 0)", "equivalent_wavevectors": 6, "frequency_cm-1": 6, "speed_km_per_s": 1.5, "lifetime_ps": 62, "percent_of_heat": 2.1}, {"branch": 2, "at": "q = (1/5, 0, 1/7)", "equivalent_wavevectors": 6, "frequency_cm-1": 11, "speed_km_per_s": 1.6, "lifetime_ps": 51, "percent_of_heat": 1.7}, {"branch": 3, "at": "q = (1/5, 0, 1/7)", "equivalent_wavevectors": 6, "frequency_cm-1": 18, "speed_km_per_s": 2.2, "lifetime_ps": 27, "percent_of_heat": 1.7}, {"branch": 1, "at": "q = (0, 1/5, 1/7)", "equivalent_wavevectors": 6, "frequency_cm-1": 9, "speed_km_per_s": 1.5, "lifetime_ps": 53, "percent_of_heat": 1.5}], "heat_capacity_weighted_anharmonic_linewidth_percent_of_frequency": 2.0, "cubic_forces_at_classical_thermal_displacements_percent_of_harmonic": 18, "four_phonon_percent_of_heat_carrying_phonons_scattering": 16, "tunnelling_percent_of_conductivity": 11}, "ground_state": {"method": "r²SCAN+rVV10", "program": "dft", "energy_above_hull_meV_per_atom": 0, "magnetic_order": "none"}, "notes_on_the_results": {"notes": ["The conductivity would be 26% higher without four-phonon scattering, and unchanged in the relaxation-time approximation.", "Our own correction for the longest sound waves, which phono3py's mesh samples poorly, gives 8% of the conductivity.", "The grains' walls are taken to scatter every phonon. The conductivity in grains includes 0.10 W/(m K) of tunnelling, which was calculated again with the walls' scattering added to the modes' widths. The values by axis within one grain include tunnelling.", "Tunnelling isn't calculated again for the mean values without four-phonon scattering and with one isotope of each element, but is held at 0.10 W/(m K).", "By the fitted force constants, the lowest optical mode at Γ is 21 cm⁻¹, moving the atoms mostly perpendicular to c, with 64% of its kinetic energy on I and 36% on Te; and the lowest mode of the waves that double the cell, at q = (0, 1/2, 1) ≡ (1/2, 1/2, 0), is 14 cm⁻¹, with 68% of its kinetic energy on Te and 22% on I. Under 40 cm⁻¹ the fit can be off by tens of cm⁻¹, and can hide a weak instability. A mode can be low because its atoms are heavy, so these shares needn't show which atom is held most loosely.", "A separate calculation of its harmonic spectrum, by frozen waves, found no imaginary mode at its own wavevectors.", "The remaining notes are on the crystal's structure and ground state.", "The ground state's band edges weren't searched for again with spin–orbit coupling, so its gap with that may be too wide."]}, "run_times": {"this_property": ["Drawing of randomly displaced supercells: 2 s on 4 vCPUs (Intel Xeon).", "r²SCAN+rVV10 single point, 74 runs: from 12 s (80 atoms, 2 k-points) to 66 s (100 atoms, 2×2×2 k-mesh) on 16 vCPUs, summing to 36 min.", "r²SCAN DFPT permittivity and Born charges with their ground state (20 atoms, 32 k-points, 250-point k-mesh for the density and further k-points of its own for the field's response): 9.3 min on 16 vCPUs (Intel Xeon).", "phono3py and FourPhonon, phonon Boltzmann transport with three-phonon scattering and randomly sampled four-phonon processes, after a fit of force constants to given forces (20 atoms, 525 three-phonon q-points): 3.4 min on 16 vCPUs (Intel Xeon).", "Together these used 13 vCPU-hours."]}}